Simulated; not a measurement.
{"formula": "Ca2HfTiP4", "space_group": "P2/m", "property": "plasma frequency and Fermi velocity", "method": {"name": "r²SCAN", "program": "The DFT code and BoltzTraP2 26.3.1", "known_error": "In our tests on 28 metals, its plasma frequencies missed the measured ones by 13% in the median and were mostly too high, most of all in the magnets Fe and FeSn, at 1.7 and 2.6 times the measured."}, "notes": ["BoltzTraP2 interpolated the bands from 2594 irreducible k-points. The sums over the Fermi surface are at 300 K, without spin–orbit coupling. The plasma frequency is Drude's, unscreened. All electrons are taken to have one mean free path λ, which isn't calculated. Correlations that make electrons heavier are left out."], "structure": {"cell": {"a": 6.531, "b": 3.771, "c": 6.903, "beta": 108.4}, "sites": [["Ca", "1a", 0, 0, 0], ["Ca", "1e", 0.5, 0.5, 0], ["Hf", "1f", 0, 0.5, 0.5], ["Ti", "1g", 0.5, 0, 0.5], ["P", "2m", 0.2464, 0, 0.7189], ["P", "2n", 0.2687, 0.5, 0.2858]], "relaxed_in": "r²SCAN", "starting_structure": "a calculated one from the Alexandria database"}, "values": {"plasma_frequency_eV": 2.11, "rms_fermi_velocity_1e5_m_per_s": 4.92, "resistivity_times_mean_free_path_1e-16_ohm_m2": 56.2, "lowest_plasma_frequency_eV": 1.8, "highest_plasma_frequency_eV": 2.38, "resistivity_times_mean_free_path_along_best_axis_1e-16_ohm_m2": 45.0, "resistivity_times_mean_free_path_along_worst_axis_1e-16_ohm_m2": 73.1}, "ground_state": {"method": "r²SCAN", "program": "dft", "energy_above_hull_meV_per_atom": 31, "magnetic_order": "none"}, "notes_on_the_results": {"notes": ["The plasma frequency is 2.38 eV at 10° from a, 2.10 along b and 1.80 at 10° from the normal to the ab plane, with a root mean square of 2.11. On their own k-mesh, these sums have 0.14 states per eV and atom at the Fermi level.", "The resistivity times λ is 45.0 × 10⁻¹⁶ Ω m² at 9° from a, 57.0 along b and 73.1 at 9° from the normal to the ab plane, with a harmonic mean of 56.2."]}, "run_times": {"this_property": ["r²SCAN single point with band energies, 8 runs (8 atoms, 280 k-points): from 8 s (bands at 360 k-points) to 19 s (bands at 1,297 k-points) on 16 vCPUs (AMD EPYC), summing to 1.7 min.", "BoltzTraP2, band interpolation and Boltzmann transport, 4 runs (8 atoms, 5 bands): from 3 s (126 irreducible k-points) to 48 s (2,594 irreducible k-points) on 4 vCPUs (Intel Xeon), summing to 59 s.", "Together these used 31 vCPU-minutes."]}}